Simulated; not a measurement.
{"title": "Selective deposition: Mo(CO)₆ [hexacarbonylmolybdenum] on a layer of the inhibitor PhSH [benzenethiol] on bare Mo(110)", "layer": {"each_molecule_binds_by": "PhSH → C₆H₅S* + ½ H₂", "molecules_in_the_full_cell": 3, "molecules_per_nm2": 2.0, "note": "The layer is taken as given here, whether or not it would form and last at a process's temperature."}, "notation": "A star marks what is bound to the surface, and an inhibitor's group is written as its formula in square brackets.", "series": [{"series": "Selective deposition: Mo(CO)₆ [hexacarbonylmolybdenum] on a layer of PhSH [benzenethiol] on each surface", "what_changes": "the surface"}, {"series": "Selective deposition: each precursor on a layer of PhSH [benzenethiol] on bare Mo(110)", "what_changes": "the precursor"}, {"series": "Selective deposition: Mo(CO)₆ [hexacarbonylmolybdenum] on a layer of each inhibitor on bare Mo(110)", "what_changes": "the inhibitor"}], "method": {"slab": "The slab was cut from the bulk crystal, with 4 atomic layers. The lowest 2 are held at the bulk's places. Its pattern was then repeated in a wider cell. Learned potentials proposed the layer's packing. For this record DFT relaxed all but the 44 held atoms of the slab's 124 (Mo₈₈C₁₈H₁₅S₃), in a periodic cell of 12.96 by 13.34 Å at 117° (1.54 nm²) that is 27.5 Å high. Those atoms and that height are the full layer's.", "dft": "Plane-wave PAW DFT, with a cutoff of 540 eV (around which the plane waves fade out), a 2×2 mesh of k-points shifted from Γ by 0.5 and 0.5 of a step, Gaussian smearing of 0.2 eV and a dipole correction. Each gas is one molecule in a box, at the same cutoff. Structures were converged on r²SCAN+rVV10's own forces, to 0.05 eV/Å, or at worst 0.1, unless a doubt says otherwise, by our optimiser, in which a learned potential only chooses the next point. Each energy is then a single point with a search for lower electronic states, magnetic ones included. The values in optB88-vdW and rev-vdW-DF2 are such single points on r²SCAN+rVV10's structures, and not those methods' own minima or saddles.", "search": "The structures were proposed by the potential PET-MAD (PET-MAD-S 1.6, learned from r²SCAN without spin), with D3(BJ) added. For binding, the whole precursor was dropped on the layer from up to 32 starts, and the lowest were briefly annealed with the layer. A reaction's own start counts as bound too, unless the potential's way in to it has a hump that would hinder it. A lower start behind such a hump is noted, or listed as a reaction if it binds by over 1.8 eV. Each search's energies count from the lowest, in DFT, of a few forms of the layer alone, among them any lower one that it had itself made. These reactions were searched, unless a note says otherwise: the sort that is fastest on the clean face and up to two others, at the roomiest places that the layer leaves, and the likeliest of a few sorts of attack on the inhibitor. For each, the precursor was lowered into the layer from up to 32 starts, held with its bonds half made, and annealed. The lowest structures were climbed to saddles, or scanned along those bonds. Where the top was low, the precursor was also drawn back out by stages, to look for a higher point on its way in. DFT then converged the best path's top and its products, but didn't follow the path between them. A saddle has a negative curvature in DFT along the reacting bonds, and may have soft unstable motions besides. Where none was reached, the top is a structure that springs held, without the springs' energy, which can lie above or below the true saddle. Where the way in has a top too, the values are for the one whose free energy at 500 K is estimated to be higher, and each rate takes whichever is higher by its own method and temperature. A second learned potential also annealed some of the best structures, and its structure is used where DFT found that clearly lower, or as a doubt says. A lower pose or path, or another reaction altogether, may exist.", "states": "All of these are r²SCAN+rVV10's, unless a key names another method. An atom's number is its place in the cell, and a bonded neighbour is any atom within about 1.3 times the sum of the covalent radii, which at a saddle can be a mere contact. Energies count from the surface before the step, with any arriving gas far away. The dipole is the whole cell's, and is positive where its positive end is on top. The room above a site is the mean distance to the inhibitors' nearest heavy atom from points 1.5, 3 and 4.5 Å above it, each counted up to 6 Å. Positions are those of the precursor and the atoms that hold it, with the vacuum along +z.", "rates": "Rates are by transition-state theory, from each named method's energies on r²SCAN+rVV10's structures, with a value for each temperature. The spread is the range of the methods' logarithms. rev-vdW-DF2 and optB88-vdW are close kin, so their agreement shows little. Gases are ideal, with their translation, rigid rotation, symmetry number and spin. Estimated vibrations come from a rule of ours, which turns a gas's rigid motions into soft vibrations and is fitted to calculated ones, so their prefactors are only typical ones. On 919 calculated states, most of them outside that fit, it misses the free energy's thermal part by 12% on average (about 13-fold in a rate at 280 °C), and by far more with bulky ligands, so it's shifted to match a like calculated state where there is one. For a bulky precursor that is bonded or reacting on an insulator's layer, that shift instead comes from fits of ours to how tightly its structure is held, made on about 4,000 calculated states. With each face left out in turn, they miss those states' thermal part by 5% on average (about threefold in a rate at 250 °C). They're less sure in the most crowded states, and at a top that is no saddle. On a conductor's layer the same fits are used, and are less sure, since they were made on insulators. They're corrected there by half of their mean miss on the clean face, for that precursor or else for others. Every site is taken to cover 0.2 nm², to match the calculated one, to ignore its neighbours and to trap each molecule that strikes it while it's empty. Desorption follows from that by detailed balance. “At once” marks a constant over kT/h, about 10¹³ s⁻¹, where this theory fails and no spread is given. A reaction's rate is how fast an unreacted site is converted for good, if that were its only reaction. A product can fall back until its by-product leaves, or until a further step uses it up, which is assumed to take a second. Only the time that a site spends unreacted is counted, so a rate can exceed that step's. A reaction with no barrier, whose product lies below the bound molecule, is taken straight from the gas, with no wait as that molecule, so its rate is an upper limit. The rate includes the wait for a molecule, so it can't exceed the collisions, and methods that all reach that limit may still differ on the barrier. Tunnelling, other conformers and a weakly bound molecule's free gliding are left out, so the spread isn't the whole error. These are single steps on an ideal face, and not rates of growth."}, "known_errors": ["This method's transition states missed our check against measurements: r²SCAN+rVV10 put 18 of 19, mostly of small molecules on silicon and metals, lower against the gas than experiments do, and was off by 0.38 eV on average (76% of their mean size, or 3.7 decades in a rate at 250 °C), and rev-vdW-DF2 by 0.30 eV (59%). A second check judged r²SCAN+rVV10's mean errors by pass marks that we fixed beforehand. Its measurements are mostly of small molecules, and its desorptions mostly of weakly bound ones, near 200 K. The 55 free-energy barriers to desorption from metals were 22% off, mostly too high, which passes, but is no better than guessing one value for all (rev-vdW-DF2 was 30% off, mostly too low, and misses). Without Au and Ag r²SCAN+rVV10's error is 32%, which would miss. The 31 on bare oxides and graphite were 18% off, which passes (rev-vdW-DF2 was 29% off, and misses). The 20 prefactors of desorption were 1.5 decades off, mostly too high, which only just passes, but is no better than guessing one value for all. The 16 free-energy barriers to a first reaction on metals were 26% off, mostly too low, which misses (rev-vdW-DF2 was 26% off, mostly too low, and misses). The 14 free-energy barriers to a layer's decomposition on metals were 51% off, mostly too high, which misses, and is no better than guessing one value for all (rev-vdW-DF2 was 50% off, and misses). The worst was four times too high, in a perfect layer that left its fragments no free site, and 3 more layers gave no value. The 10 chances that a precursor reacts at a collision were 4.2 decades off, too high in 8, which misses, and is no better than guessing one value for all (rev-vdW-DF2 was 4.0 decades off, too high in 8, and misses). About half of those references are our estimates from the dose that saturates a face, whereas the calculation is for its best site. The 12 chances that H₂ or CH₄ reacts at a collision with a metal were 1.6 decades off, too high in 12, which passes (rev-vdW-DF2 was 1.0 decades off, too high in 10, and passes). The 43 full layers' densities were 27% off, which misses. On metals the outcome was right for 42 of 43 molecules that react on heating, and 18 of 27 that leave whole, which misses. Another 5 of its slowest cases hadn't ended. No rate was checked for a precursor of Mo, Ru or Hf, on a native oxide, or for any precursor on a layer.", "The layer is one packing in a small periodic cell, on an ideal slab, and a missing molecule repeats in every cell. A real layer has a range of gaps, and boundaries and dirt, and can spread aside to make room. A co-reactant can also change it, as by hydrolysing a silane's remaining ligands. So these numbers don't say whether a real film grows. No barrier in a layer has been checked against a measurement.", "Forty cases on layers were searched again, from another seed and with twice the effort. In r²SCAN+rVV10, 76 bound states moved by 0.06 eV on average (5% of the binding), and three were lower by 0.2 to 0.9 eV. 126 reactions' tops moved by 0.15 eV (13% of their mean distance from the gas's level): 12 were lower by 0.2 to 1.3 eV, and 14 higher by 0.2 to 1.0. So the fastest rate at 250 °C moved over a hundredfold on 17 of 75 faces. Both searches share their potentials and their rules for sites, and can miss the same path.", "Outside the rates, energies are electronic ones, extrapolated to no smearing, with no zero-point, thermal or entropy terms and no spin–orbit coupling. They hold for this slab and coverage, and the slab's size wasn't varied for this case.", "These are calculated steps on ideal slabs, and no forecast of whether or where a film grows, even where the methods agree. A rule that we built on such steps called 22 of 50 published cases of selective deposition rightly (44%), where always saying “no selectivity” gets 25."], "on_the_full_layer": {"the_layer_alone": {"room_above_the_roomiest_site_Å": 2.8, "work_function_eV": 3.71, "dipole_e_Å": 0.96}}, "on_the_layer_with_one_molecule_missing": {"the_layer_alone": {"room_above_the_roomiest_site_Å": 5.4, "work_function_eV": 3.95, "dipole_e_Å": 0.77}, "binding": {"doubts": ["Some of these results are doubtful; see the notes after them."], "value": {"quantity": "adsorption energy of the whole precursor, which is negative where it binds", "eV": {"r²SCAN+rVV10": -5.26, "optB88-vdW": -4.52, "rev-vdW-DF2": -4.77}, "agreement": "The slab's 3 methods with dispersion agree on the sign, and span 0.74 eV, or 14% of r²SCAN+rVV10's value."}, "held_by": "bonding of its C to the face's Mo, bonding of its Mo to the face's Mo and bonding of its O to the face's Mo", "shortest_distances_Å": {"its C to the face's Mo": 2.15}, "height_of_its_Mo_above_the_undisturbed_layer's_highest_heavy_atom_Å": 0.2, "bader_charge_of_the_bound_molecule_e": -3.46, "notes_on_the_results": {"doubts": ["It counts as whole here, but has taken so much charge from the surface that it has all but reacted."]}}, "reactions": [{"sort": "scission of its Mo–CO bond", "equation": "Mo(CO)₆ → Mo(CO)₅* + CO*", "outcome": "Its products didn't keep their bonds as DFT relaxed them."}, {"sort": "the reaction of a pose as DFT relaxed it", "equation": "Mo(CO)₆ → its products* (Mo–C parted)", "outcome": "A pose that the learned potential had reached from the gas, with springs keeping the precursor whole, reacted as DFT relaxed it. No barrier before that pose was searched for.", "values": [{"quantity": "reaction energy with all the products on the surface, from the layer and the gas apart", "eV": {"r²SCAN+rVV10": -5.58, "optB88-vdW": -4.81, "rev-vdW-DF2": -4.99}, "agreement": "The slab's 3 methods with dispersion agree on the sign, and span 0.77 eV, or 14% of r²SCAN+rVV10's value."}], "states": [{"state": "the products on the surface", "energy_eV": -5.58, "height_of_its_Mo_above_the_undisturbed_layer's_highest_heavy_atom_Å": 0.0, "bonded_neighbours_Å": {"Mo113": "C116 1.99, C118 2.03, C114 2.04, C124 2.26, C120 2.28, Mo68 2.58, Mo71 3.04, Mo72 3.16, Mo88 3.19"}, "bader_charges_e": {"Mo113": 1.16}, "work_function_eV": 4.63, "dipole_e_Å": 0.18}], "positions_Å": {"the products on the surface": "Mo68 4.26 11.25 12.66; Mo69 3.86 8.65 12.63; Mo71 1.79 13.58 12.68; Mo72 1.46 10.90 12.62; Mo73 1.21 8.07 12.72; Mo75 -0.39 15.69 12.57; Mo85 7.19 14.48 12.70; Mo86 6.85 11.83 12.62; Mo88 4.47 14.05 12.63; Mo113 3.29 12.12 14.88; C114 1.54 11.78 15.85; O115 0.57 11.56 16.42; C116 4.34 11.09 16.22; O117 5.00 10.43 16.90; C118 3.57 13.88 15.87; O119 3.76 14.86 16.44; C120 2.77 10.10 13.98; O121 2.66 8.80 14.37; C122 1.00 14.40 14.32; O123 0.61 14.79 15.37; C124 5.29 12.76 14.01; O125 6.57 12.89 14.42"}}], "not_searched": ["No further reaction was searched, since in the learned potential the precursor reacts freely with the face itself."], "note_on_the_rates": "The bound precursor hardly leaves at these temperatures, so its metal is taken up however slowly it then reacts.", "rates": {"celsius": [150, 250, 350], "gas_pressure_Pa": 10, "log10_collisions_with_a_site_per_second": [4.2, 4.2, 4.1], "the_whole_molecule": {"vibrations": "estimated", "entropy_of_adsorption_J_per_mol_K_at_250_C_and_1_bar": -230, "desorption": {"log10_prefactor_per_second_at_250_C": 19.9, "arrhenius_activation_energy_eV_at_250_C": {"r²SCAN+rVV10": 5.22, "rev-vdW-DF2": 4.72, "optB88-vdW": 4.48}, "log10_rate_constant_per_second": {"r²SCAN+rVV10": [-42.2, -30.3, -22.3], "rev-vdW-DF2": [-36.3, -25.5, -18.2], "optB88-vdW": [-33.4, -23.2, -16.3], "spread": [8.8, 7.1, 6.0]}}, "log10_share_of_sites_taken_if_it_did_not_react": {"r²SCAN+rVV10": [0.0, 0.0, 0.0], "rev-vdW-DF2": [0.0, 0.0, 0.0], "optB88-vdW": [0.0, 0.0, 0.0], "spread": [0.0, 0.0, 0.0]}}, "reactions": [{"equation": "Mo(CO)₆ → its products* (Mo–C parted)", "note": "No barrier was found on the path to its product, so its rate is an upper limit.", "vibrations": "estimated", "log10_chance_that_a_colliding_molecule_reacts_before_it_leaves": {"r²SCAN+rVV10": [0.0, 0.0, 0.0], "rev-vdW-DF2": [0.0, 0.0, 0.0], "optB88-vdW": [0.0, 0.0, 0.0], "spread": [0.0, 0.0, 0.0]}, "log10_rate_per_site_per_second": {"r²SCAN+rVV10": [4.2, 4.2, 4.1], "rev-vdW-DF2": [4.2, 4.2, 4.1], "optB88-vdW": [4.2, 4.2, 4.1], "spread": [0.0, 0.0, 0.0]}}]}}, "run_times": ["annealing of the layer with the learned potential PET-MAD and D3(BJ), 2 runs (112 to 124 atoms): 218 to 244 s each on 16 vCPUs (AMD EPYC, Intel Xeon).", "search for the precursor's poses on the layer with the learned potential PET-MAD and D3(BJ), 2 runs (125 to 137 atoms): 552 to 573 s each on 16 vCPUs (AMD EPYC).", "search for the precursor's reaction in the layer with the learned potential PET-MAD and D3(BJ), 3 runs (125 to 137 atoms): 1,455 to 4,470 s each on 16 vCPUs (AMD EPYC).", "r²SCAN+rVV10 relaxation of a molecule in the DFT code, with the learned potential PET-MAD choosing the steps, 2 runs (2 to 13 atoms): 14 to 85 s each on 8 vCPUs (AMD EPYC).", "r²SCAN+rVV10 single point of a molecule in the DFT code, with a search for lower electronic states, 2 runs (2 to 13 atoms): 18 to 46 s each on 8 vCPUs (AMD EPYC).", "r²SCAN+rVV10 relaxation, with the learned potential PET-MAD choosing the steps, 14 runs (112 to 137 atoms): 207 to 2,140 s each on 16 vCPUs (AMD EPYC, Intel Xeon).", "anneals by molecular dynamics, and relaxations with a learned potential, and not DFT, 3 runs (125 to 137 atoms): 126 to 204 s each on one shared H100.", "r²SCAN+rVV10 single point, with a search for lower electronic states, 12 runs (112 to 137 atoms): 901 to 4,030 s each on 16 vCPUs (AMD EPYC, Intel Xeon).", "r²SCAN+rVV10 held relaxation, with the learned potential PET-MAD choosing the steps, 2 runs (137 atoms): 571 to 859 s each on 16 vCPUs (AMD EPYC, Intel Xeon).", "r²SCAN+rVV10 search for a saddle in the DFT code, with the learned potential PET-MAD choosing the steps, 2 runs (137 atoms): 649 to 2,408 s each on 16 vCPUs (AMD EPYC).", "rev-vdW-DF2 single point, with a search for lower electronic states, 12 runs (112 to 137 atoms): 544 to 2,586 s each on 16 vCPUs (AMD EPYC, Intel Xeon).", "optB88-vdW single point, with a search for lower electronic states, 12 runs (112 to 137 atoms): 579 to 2,632 s each on 16 vCPUs (AMD EPYC, Intel Xeon).", "rev-vdW-DF2 single point of a molecule in the DFT code, with a search for lower electronic states, 2 runs (2 to 13 atoms): 12 to 25 s each on 8 vCPUs (AMD EPYC).", "optB88-vdW single point of a molecule in the DFT code, with a search for lower electronic states, 2 runs (2 to 13 atoms): 10 to 25 s each on 8 vCPUs (AMD EPYC)."]}